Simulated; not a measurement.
{"formula": "Ti3S4", "space_group": "C2/m", "property": "magnetic moments under pressure", "method": {"name": "r²SCAN, from cells of slightly less and more volume with the shape and atoms relaxed, at 0 K", "program": "dft", "known_error": "In our tests of r²SCAN on three strongly magnetic metals, the net moment's fall with pressure was within 12% of the measured one in two of them, but three times too small in YFe₂, and in 29 crystals whose d ln m/d ln V was 1 or more, another meta-GGA found no magnetic order in half, and typically differed by a factor of two in the rest."}, "notes": ["The remaining notes are on the crystal's structure and ground state.", "Without a U, r²SCAN can turn an insulating sulfide or selenide with moments into a metal, as r²SCAN did GaV₄S₈ in our tests, though most such metals had no gap in HSE06 either.", "r²SCAN can give a metal moments that are too large, or that the real one lacks, and can choose the wrong order."], "caution": "Some of these results are doubtful; see the notes after them.", "values": {"log_moment_slope_with_log_volume": 0.97, "hydrostatic_bulk_modulus_GPa": 93.3}, "structure": {"cell": {"a": 13.25, "b": 3.378, "c": 6.015, "beta": 116.56}, "sites": [["Ti", "2a", 0, 0, 0], ["Ti", "4i", 0.2548, 0, 0.2778], ["S", "4i", 0.1208, 0, 0.4502], ["S", "4i", 0.3691, 0, 0.0335]], "relaxed_in": "r²SCAN", "starting_structure": "a calculated one from the Alexandria database"}, "ground_state": {"method": "r²SCAN", "program": "dft", "energy_above_hull_meV_per_atom": 35, "magnetic_order": "ferromagnetic", "kind_of_order_is_decided_in_this_method": false}, "notes_on_the_results": {"notes": ["With 2% less and more volume (steps of 0.02 in ln V), and the shape and atoms relaxed, in the same magnetic order, the pressure changes by +1.95 and −1.78 GPa, which is a bulk modulus of 93.3 GPa. Each 1% of volume changes a by 0.35%, b by 0.32% and c by 0.36%, and the angles too.", "The integral of the spin density's size, which is 0.19 μB per atom, changes by −2.16% when squeezed and by +1.73% when stretched, so d ln m/d ln V is 0.97. The net moment changes by −0.022 and +0.015 μB per formula unit.", "Its elastic constants didn't settle whether the structure is mechanically stable, and these results are for it with its symmetry kept.", "The remaining notes are on the crystal's structure and ground state.", "The crystal lies 35 meV per atom above another structure of this formula, one built by analogy with a form of Ti₃Se₄, in space group P6_3/m.", "The magnetic order is undecided, since the lowest states are too close to rank with confidence."]}, "run_times": {"this_property": ["r²SCAN relaxation in a fixed cell, 9 runs (7 atoms, 864 k-points, spin-polarised): from 11 s (2 steps) to 39 s (4 steps) on 16 vCPUs (AMD EPYC), summing to 4.0 min."]}}